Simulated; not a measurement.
{"formula": "BaZrS3", "space_group": "Pnma", "property": "lattice thermal conductivity", "of": {"temperature_K": 300}, "method": {"name": "the phonons' Boltzmann equation with three-phonon, four-phonon and isotope scattering, and wave-like tunnelling between branches, on forces from r²SCAN+rVV10", "program": "The DFT code, phono3py 4.13 and FourPhonon 1.3, with our own scripts for the force constants", "known_error": "In our test of r²SCAN near 300 K on 7 crystals with such strongly damped phonons, it was typically a factor of 1.4 from the measured value, and mostly too low."}, "notes": ["The crystal is taken as perfectly ordered, and any mixing of its elements on one kind of site, as in a solid solution, would usually lower the conductivity, and greatly if their masses differ widely.", "The conductivity is a mean over directions, for the perfect lattice as it is at 0 K, whether or not that survives to this temperature.", "The force constants were fitted to the forces in 70 randomly displaced supercells, with Born charges found by perturbation theory with r²SCAN.", "The strongest bonds set the cubic forces' share, which says little of a loosely held atom.", "The carriers' medians are weighted by the heat that each mode carries, and that of the free path needn't be the product of the other two. These medians follow whichever modes still carry the heat, so more scattering can raise them.", "Branches are counted from the lowest at each wavevector.", "The phonons' mesh has 405 wavevectors, and a listed mode's share of the heat is that of all its equivalent wavevectors together. The modes nearest Γ also stand for the longer waves that the mesh misses, so their shares, and those of the lowest frequencies, depend on the mesh.", "Tunnelling between branches is in the conductivity, and is left out of the shares of the heat and of the medians.", "The grains' walls are taken to scatter every phonon. The values by axis within one grain have the bulk crystal's tunnelling.", "An element's sites are numbered in the order in which the structure lists them.", "Wavevectors q are in the reciprocal axes of the conventional cell.", "The remaining notes are on the crystal's structure and ground state.", "The gap in r²SCAN+rVV10 is typically 20 to 30% too narrow, by our tests."], "caution": "Some of these results are doubtful; see the notes after them.", "structure": {"cell": {"a": 7.098, "b": 9.993, "c": 7.011}, "sites": [["Ba", "4c", 0.0467, 0.25, 0.4902], ["Zr", "4a", 0, 0, 0], ["S", "4c", 0.4951, 0.25, 0.5633], ["S", "8d", 0.2105, 0.533, 0.7105]], "relaxed_in": "r²SCAN+rVV10", "starting_structure": "a calculated one from the Materials Project"}, "values": {"conductivity_W_per_m_K": 2.0, "conductivity_by_axis_W_per_m_K": {"a": 1.9, "b": 2.1, "c": 1.8}, "isotopically_pure_conductivity_W_per_m_K": 2.0, "conductivity_in_100_nm_grains_W_per_m_K": 1.7, "conductivity_by_axis_within_one_100_nm_grain_W_per_m_K": {"a": 1.6, "b": 1.8, "c": 1.6}, "frequency_below_which_heat_is_carried_in_100_nm_grains_cm-1": {"50%": 91, "90%": 177}, "percent_of_heat_by_the_lowest_three_branches_in_100_nm_grains": 31, "lattice_thermal_diffusivity_mm2_per_s": 1.3, "isochoric_heat_capacity_MJ_per_m3_K": 1.55, "heat_carriers": {"median_free_path_nm": 6.7, "median_speed_km_per_s": 2.8, "median_lifetime_ps": 1.9, "percent_of_heat_capacity_that_carries_half_the_heat": 2.4}, "frequency_below_which_heat_is_carried_cm-1": {"50%": 83, "90%": 159}, "percent_of_heat_by_frequency_cm-1": {"0 to 25": 15, "25 to 50": 27, "50 to 75": 4, "75 to 100": 28, "100 to 125": 6, "125 to 150": 8, "150 to 175": 3, "175 to 200": 3, "200 to 225": 3, "over 225": 2}, "percent_of_heat_by_branch": {"1": 15, "2": 13, "3": 13, "4": 1, "5": 1, "6": 0, "7 to 60": 56}, "modes_that_carry_the_most_heat": [{"branch": 3, "at": "q = (1/9, 0, 0)", "equivalent_wavevectors": 2, "frequency_cm-1": 27, "speed_km_per_s": 4.7, "lifetime_ps": 26, "percent_of_heat": 2.5}, {"branch": 3, "at": "q = (0, 0, 1/9)", "equivalent_wavevectors": 2, "frequency_cm-1": 25, "speed_km_per_s": 4.4, "lifetime_ps": 28, "percent_of_heat": 2.4}, {"branch": 1, "at": "q = (1/9, 0, 0)", "equivalent_wavevectors": 2, "frequency_cm-1": 15, "speed_km_per_s": 2.8, "lifetime_ps": 71, "percent_of_heat": 2.4}, {"branch": 3, "at": "q = (0, 1/5, 1/9)", "equivalent_wavevectors": 4, "frequency_cm-1": 44, "speed_km_per_s": 4.5, "lifetime_ps": 12, "percent_of_heat": 2.2}, {"branch": 2, "at": "q = (0, 1/5, 0)", "equivalent_wavevectors": 2, "frequency_cm-1": 19, "speed_km_per_s": 2.7, "lifetime_ps": 46, "percent_of_heat": 2.0}, {"branch": 1, "at": "q = (1/9, 1/5, 1/9)", "equivalent_wavevectors": 8, "frequency_cm-1": 24, "speed_km_per_s": 2.3, "lifetime_ps": 21, "percent_of_heat": 1.8}, {"branch": 3, "at": "q = (1/9, 1/5, 0)", "equivalent_wavevectors": 4, "frequency_cm-1": 43, "speed_km_per_s": 3.7, "lifetime_ps": 13, "percent_of_heat": 1.7}, {"branch": 3, "at": "q = (0, 1/5, 0)", "equivalent_wavevectors": 2, "frequency_cm-1": 36, "speed_km_per_s": 4.6, "lifetime_ps": 13, "percent_of_heat": 1.6}], "heat_capacity_weighted_anharmonic_linewidth_percent_of_frequency": 4.4, "cubic_forces_at_classical_thermal_displacements_percent_of_harmonic": 18, "four_phonon_percent_of_heat_carrying_phonons_scattering": 9, "tunnelling_percent_of_conductivity": 22}, "measured": ["Measured: thermal conductivity 1.55 W/(m K) (295 K, time-domain thermoreflectance)."], "ground_state": {"method": "r²SCAN+rVV10", "program": "dft", "energy_above_hull_meV_per_atom": 0, "magnetic_order": "none"}, "notes_on_the_results": {"notes": ["The conductivity would be 8% higher without four-phonon scattering, and 1% lower in the relaxation-time approximation.", "Our own correction for the longest sound waves, which phono3py's mesh samples poorly, gives 8% of the conductivity.", "Tunnelling isn't calculated again for the mean values without four-phonon scattering, with one isotope of each element and in grains, but is held at 0.43 W/(m K).", "By the fitted force constants, the lowest optical mode at Γ is 54 cm⁻¹, with 61% of its kinetic energy on Ba, 23% on Zr and 16% on S (15% on S2); and the lowest mode of the waves that double the cell, at q = (1/2, 0, 1/2), is 34 cm⁻¹, with 66% of its kinetic energy on Ba, 19% on S (15% on S1) and 14% on Zr. Under 40 cm⁻¹ the fit can be off by tens of cm⁻¹, and can hide a weak instability.", "At 300 K its phonons are strongly damped. Heat then also shifts their frequencies, which is left out, and can change the value by a third or more.", "A separate calculation of its harmonic spectrum, by frozen waves, found no imaginary mode at its own wavevectors."]}, "run_times": {"this_property": ["Drawing of randomly displaced supercells: 2 s on 4 vCPUs (Intel Xeon).", "r²SCAN+rVV10 single point, 74 runs: from 10 s (60 atoms, 4 k-points) to 74 s (100 atoms, 12 k-points) on 16 vCPUs, summing to 30 min.", "r²SCAN DFPT permittivity and Born charges with their ground state (20 atoms, 72 k-points, further k-points of its own for the field's response): 1.7 min on 16 vCPUs (AMD EPYC).", "phono3py and FourPhonon, phonon Boltzmann transport with three-phonon scattering and randomly sampled four-phonon processes, after a fit of force constants to given forces (20 atoms, 405 three-phonon q-points): 4.4 min on 16 vCPUs (Intel Xeon).", "Together these used 9.6 vCPU-hours."]}}